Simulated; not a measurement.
{"formula": "MgGeIrO6", "space_group": "P-31c", "property": "magnetic ordering temperature, exchange couplings and magnons", "method": {"name": "r²SCAN linear response, with a classical Monte Carlo", "program": "The DFT code and UppASD 6.0.2", "known_error": "On insulators it came within a fifth of the measured ordering temperature for 10 of 16 in our first test, but within a quarter for only 3 of 11 in a second, where it gave 0.5 to 5 times the measured one."}, "notes": ["These values belong to the calculated collinear order, which may well not be the real one, and another order would have others.", "The spins are turned slightly, with all the electrons free to relax, and the energy is mapped on E = −Σ J e·e over pairs of unit vectors, so a positive J favours parallel spins.", "The response is on a k-mesh of 84 points, with 372 empty bands and a smearing of 0.05 eV.", "The model leaves out anisotropy, which can hold a collinear order against a small gain.", "The Curie–Weiss temperature is much rougher than an ordering temperature, and can have the wrong sign where couplings compete.", "A coupling's neighbours are the number of such pairs that an atom of its first site has, on average.", "With the same couplings, quantum spins S would have mean-field and Curie–Weiss temperatures (S + 1)/S times as large as these classical ones.", "The values leave out spin–orbit coupling.", "The remaining notes are on the crystal's structure and ground state.", "The magnetic orders were compared without spin–orbit coupling, which is strong on Ir, and can change which is lowest.", "r²SCAN can choose the wrong magnetic order, or give one to a crystal that really has none."], "caution": "Some of these results are doubtful; see the notes after them.", "structure": {"cell": {"a": 4.978, "c": 8.902}, "sites": [["Mg", "2b", 0, 0, 0], ["Ge", "2c", "1/3", "2/3", 0.25], ["Ir", "2d", "2/3", "1/3", 0.25], ["O", "12i", 0.0056, 0.3561, 0.1352]], "relaxed_in": "r²SCAN", "starting_structure": "a calculated one from the Alexandria database"}, "values": {"neel_temperature_K": null, "mean_field_temperature_K": null, "curie_weiss_temperature_K": -532, "model_keeps_the_order": false, "magnon_bandwidth_meV": null, "mean_spins_with_what_they_induce_μB": {"Ir": 2.61}, "chief_couplings": [{"pair": "Ir–Ir", "distance_Å": 4.98, "neighbours": 6, "spins": "67% opposed", "J_meV": -21.5}, {"pair": "Ir–Ir", "distance_Å": 5.3, "neighbours": 2, "spins": "opposed", "J_meV": -2.1}, {"pair": "Ir–Ir", "distance_Å": 5.3, "neighbours": 4, "spins": "half opposed", "J_meV": -1.1}, {"pair": "Ir–Ir", "distance_Å": 8.62, "neighbours": 4, "spins": "opposed", "J_meV": -0.48}, {"pair": "Ir–Ir", "distance_Å": 8.62, "neighbours": 2, "spins": "parallel", "J_meV": 0.05}]}, "ground_state": {"method": "r²SCAN", "program": "dft", "energy_above_hull_meV_per_atom": 70, "magnetic_order": "antiferromagnetic", "kind_of_order_is_decided_in_this_method": false}, "notes_on_the_results": {"notes": ["In this calculation it is an insulator, with a gap of 0.50 eV. That is judged on a k-mesh, between whose points so narrow a gap may close. The moment on O (0.18 μB) counts as induced, and not as a spin.", "All of one atom's couplings add up to: Ir +37.7 meV. In such a sum each counts as positive where it favours this order. The model fades them out between 7 and 14 Å, and each sum is of the faded ones, though the chief couplings are given whole. Pairs that the crystal's symmetry relates have different couplings in this order, which no Heisenberg model on a rigid lattice would give. The couplings are therefore averaged, and then add up to: Ir +47.1 meV. In the model, parallel spins lie 92 meV per spin above this order, with the structure held.", "Cooled in UppASD, the model ends in a spiral or canted state, 7.5 meV per spin below this order. That gain is 24.1% of the cooled state's energy. In that state the Ir–Ir pairs at 4.98 Å that are parallel in this order have a mean cosine of −0.50, and the Ir–Ir pairs at 4.98 Å that are opposed in this order have a mean cosine of −0.50. That is for the averaged couplings. With those that were calculated, a small turn lowers this order's energy markedly, so a canted state or another order may lie lower.", "In a classical Monte Carlo (UppASD) the cooled state orders at 81 K, against 240 K in mean field. Since that state isn't the collinear order that was calculated, neither of its temperatures is given as a value. Couplings from small turns may not hold so far from the calculated order, so they suggest only that turning some spins would lower it. In two directions or three the order has next to no stiffness against a slow twist, since its couplings are weak there, or cancel. The Monte Carlo's figure then rests on what little holds the order together, and on the shape of the sample that was simulated, so it isn't given as a value. Whether and where the real crystal orders would also depend on quantum fluctuations and on the anisotropy, which is left out.", "The remaining notes are on the crystal's structure and ground state.", "The magnetic order is undecided, since the states that were compared may fill their orbitals differently.", "Without a U, the gap in r²SCAN of a compound with moments on an open d shell can be several times too narrow."]}, "run_times": {"this_property": ["r²SCAN single point (36 atoms, 54 k-points, spin-polarised, light settings): 11 s on 16 vCPUs (AMD EPYC).", "r²SCAN single point with exchange couplings (36 atoms, 84 k-points, spin-polarised): 24 min on 16 vCPUs (AMD EPYC).", "UppASD, classical Heisenberg Monte Carlo temperature scan with the model's ground state (4 spins and 256 couplings per cell, supercells of some thousands of spins): 39 s on 16 vCPUs (AMD EPYC).", "Together these used 6.7 vCPU-hours."]}}